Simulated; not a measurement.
{"formula": "VMnIrGa", "space_group": "I-4m2", "property": "magnetic moments under pressure", "method": {"name": "r²SCAN, from cells of slightly less and more volume with the shape and atoms relaxed, at 0 K", "program": "dft", "known_error": "In our tests of r²SCAN on three strongly magnetic metals, the net moment's fall with pressure was within 12% of the measured one in two of them, but three times too small in YFe₂, and in 29 crystals whose d ln m/d ln V was 1 or more, another meta-GGA found no magnetic order in half, and typically differed by a factor of two in the rest."}, "notes": ["r²SCAN can give V, Cr or Mn moments that are too large, or that the real metal lacks, and may then make it far too soft. In one test, on ten metals in which a third or more of the atoms were of those elements and had at least 1 μB, three bulk moduli were 24 to 43% below the measured ones, and the rest within 18%.", "The values leave out spin–orbit coupling.", "The remaining notes are on the crystal's structure and ground state.", "r²SCAN can give a metal moments that are too large, or that the real one lacks, and can choose the wrong order."], "structure": {"cell": {"a": 3.843, "c": 7.437}, "sites": [["V", "2a", 0, 0, 0], ["Mn", "2c", 0, 0.5, 0.25], ["Ir", "2d", 0, 0.5, 0.75], ["Ga", "2b", 0, 0, 0.5]], "relaxed_in": "r²SCAN", "starting_structure": "a calculated one from the Open Quantum Materials Database"}, "values": {"log_moment_slope_with_log_volume": 1.61, "hydrostatic_bulk_modulus_GPa": 170}, "ground_state": {"method": "r²SCAN", "program": "dft", "energy_above_hull_meV_per_atom": 40, "magnetic_order": "ferrimagnetic"}, "notes_on_the_results": {"notes": ["With 2% less and more volume (steps of 0.02 in ln V), and the shape and atoms relaxed, in the same magnetic order, the pressure changes by +3.57 and −3.24 GPa, which is a bulk modulus of 170 GPa. Each 1% of volume changes a by 0.28% and c by 0.43%.", "The integral of the spin density's size, which is 1.34 μB per atom, changes by −3.27% when squeezed and by +3.19% when stretched, so d ln m/d ln V is 1.61. The net moment changes by +0.003 and −0.007 μB per formula unit.", "The remaining notes are on the crystal's structure and ground state.", "The crystal's relaxation began in space group F-43m with 4 atoms in the primitive cell, and didn't keep that symmetry."]}, "run_times": {"this_property": ["r²SCAN relaxation in a fixed cell, 7 runs (8 atoms, 810 k-points, spin-polarised, 1 step): 13 to 22 s each on 16 vCPUs, summing to 1.9 min."]}}